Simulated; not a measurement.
{"formula": "ZnSiTeO6", "space_group": "P-31c", "property": "band gap", "method": {"name": "HSE06, without phonons or spin–orbit coupling, but for the values that name the coupling", "program": "dft"}, "notes": ["HSE06's band edges were sought on its k-mesh, at points where the ground state's bands lie at or near their edges, and where its own levels pointed to a narrower gap. So a place that symmetry doesn't fix is usually taken from those bands, and is only rough.", "The change that spin–orbit coupling makes to the gap is from HSE06 made self-consistent with it.", "Coordinates of k are in the reciprocal axes of the conventional cell."], "structure": {"cell": {"a": 4.864, "c": 8.991}, "sites": [["Zn", "2b", 0, 0, 0], ["Si", "2c", "1/3", "2/3", 0.25], ["Te", "2d", "2/3", "1/3", 0.25], ["O", "12i", 0.0201, 0.3719, 0.1376]], "relaxed_in": "r²SCAN", "starting_structure": "a calculated one from the Alexandria database"}, "values": {"band_gap_eV": 4.57, "gap_type": "indirect", "valence_top_at": "near k = (0.5, −0.25, 0.33)", "conduction_bottom_at": "Γ", "least_direct_gap_eV": 4.75, "least_direct_gap_at": "Γ", "band_gap_with_spin_orbit_eV": 4.57, "least_direct_gap_with_spin_orbit_eV": 4.75}, "ground_state": {"method": "r²SCAN", "program": "dft", "energy_above_hull_meV_per_atom": 62, "band_gap_eV": 3.33, "band_gap_with_spin_orbit_eV": 3.33, "magnetic_order": "none"}, "notes_on_the_results": {"on_the_method": {"known_error": "In our tests on crystals other than halides to which it gave 4 to 6 eV, HSE06 missed 14 measured band gaps by 0.4 eV on average, nearly always too narrow, and 28 edges of absorption by as much, either way."}}, "run_times": {"this_property": ["HSE06 single point with band energies, 2 runs (18 atoms): 18 s (32 k-points, bands at 2 k-points) and 23 s (48 k-points, bands at 3 k-points) on 16 vCPUs (AMD EPYC).", "HSE06+SOC single point with band energies (18 atoms, 32 k-points, bands at 2 k-points): 2.7 min on 16 vCPUs (AMD EPYC).", "Together these used 55 vCPU-minutes."]}}